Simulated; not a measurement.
{"formula": "NiPd3Cu4", "space_group": "P4/mmm", "property": "Bader charges", "method": {"name": "r²SCAN, with Bader's analysis of the density", "program": "our DFT code", "known_error": "In our tests on over 100 crystals, our DFT code's and VASP's mean charges of an element differed by 0.01 e in the median, and by about 0.3 e at most, in perchlorates, where our DFT code's match a calculation with all the electrons."}, "notes": ["Sites are numbered by element in the order of the structure's list, and are given only where an element's atoms differ by 0.05 e or more.", "A Bader charge is not an oxidation state: in a salt it's usually smaller, and in an alloy it also counts how the atoms share the space.", "Our own script averages the atoms' charges, and gives any maximum of the density on a bond between two like atoms of a non-metal or metalloid to those atoms.", "Electrons between the atoms, as in an electride, count as an atom's unless the density has a maximum there.", "The remaining notes are on the crystal's structure and ground state.", "r²SCAN can give a metal moments that are too large, or that the real one lacks, and can choose the wrong order."], "caution": "The crystal's structure or ground state is in some doubt; see the notes after the results.", "structure": {"cell": {"a": 2.938, "c": 11.748}, "sites": [["Ni", "1a", 0, 0, 0], ["Pd", "1b", 0, 0, 0.5], ["Pd", "2g", 0, 0, 0.2392], ["Cu", "2h", 0.5, 0.5, 0.1093], ["Cu", "2h", 0.5, 0.5, 0.3702]], "relaxed_in": "r²SCAN", "starting_structure": "a calculated one from the Alexandria database"}, "values": {"mean_charges_e": {"Ni": 0.08, "Pd": -0.28, "Cu": 0.19}, "charges_of_unlike_sites_e": {"Cu1": 0.12, "Cu2": 0.25}, "mean_basin_volumes_Å3": {"Ni": 11.2, "Pd": 15.5, "Cu": 10.9}}, "ground_state": {"method": "r²SCAN", "program": "our DFT code", "energy_above_hull_meV_per_atom": 44, "magnetic_order": "ferromagnetic", "kind_of_order_is_decided_in_this_method": false}, "notes_on_the_results": {"notes": ["The remaining notes are on the crystal's structure and ground state.", "The magnetic order is undecided, since the lowest states are too close to rank with confidence."]}, "run_times": {"this_property": ["Our DFT code, r²SCAN single point with Bader charges (8 atoms, 1,152 k-points, spin-polarised): 2.2 min on 4 vCPUs (AMD EPYC)."]}}